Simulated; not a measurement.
{"title": "A matched pair for the selective deposition of Ru: Ru(PhEt)(Et-chd), with no inhibitor, on W(110) and on SiO₂", "precursor": "Ru(PhEt)(Et-chd) [(1-ethyl-1,4-cyclohexadiene)(ethylbenzene)ruthenium]", "co-reactant": "H₂ [hydrogen]", "series": ["Selective deposition: Ru(PhEt)(Et-chd) [(1-ethyl-1,4-cyclohexadiene)(ethylbenzene)ruthenium], with no inhibitor, on two surfaces. The first is each member in turn, and the second is amorphous SiO₂ with 4.1 OH per nm²", "Selective deposition: each precursor, with no inhibitor, on two surfaces. The first is bare W(110), and the second is amorphous SiO₂ with 4.1 OH per nm²"], "method": "Plane-wave PAW DFT, on periodic slabs. Learned potentials quenched any glass and proposed the poses and paths, and r²SCAN+rVV10 refined the lowest, so it gives the structures, bond lengths and charges. The other functionals' energies are single points on those structures, with hybrids only where the slab has a gap. A lower pose or path may exist, and only a few sorts of first reaction were searched.", "known_errors": "Such calculations failed our test of whether they predict a measured selectivity. A kinetic rule, which we fixed beforehand, turned their energies into a call of growth on one surface, on the other, or with no selectivity. It was right for 22 of 50 published cases (44%), where always saying “no selectivity” is right for 25. Of the 25 selective cases it got 6 and had 3 backwards, and it called 9 of the other 25 selective. Where all the functionals agreed it was right for 19 of 38. On 24 further cases it got 11, as does that same guess. This tests the slabs, the energies and that rule together, and says nothing of any one energy's accuracy. The simpler comparisons of rates that are given here weren't tested themselves, and neither they nor the methods' agreement should be read as a forecast of whether or where a film grows. Each surface is one small, ideal patch, which is taken to stay as it is. A rate is that of the most reactive site that was found, however scarce, so a face with few such sites can seem as reactive as one with many. Steps, grain boundaries, dirt, later reactions, the precursor's decomposition in the gas and the growth of nuclei are left out, so a ratio of first steps' rates isn't a film's selectivity. This method's transition states missed our check against measurements: r²SCAN+rVV10 put 18 of 19, mostly of small molecules on silicon and metals, lower against the gas than experiments do, and was off by 0.38 eV on average (76% of their mean size, or 3.7 decades in a rate at 250 °C), and rev-vdW-DF2 by 0.30 eV (59%). A second check judged r²SCAN+rVV10's mean errors by pass marks that we fixed beforehand. Its measurements are mostly of small molecules, and its desorptions mostly of weakly bound ones, near 200 K. The 55 free-energy barriers to desorption from metals were 22% off, mostly too high, which passes, but is no better than guessing one value for all (rev-vdW-DF2 was 30% off, mostly too low, and misses). Without Au and Ag r²SCAN+rVV10's error is 32%, which would miss. The 31 on bare oxides and graphite were 18% off, which passes (rev-vdW-DF2 was 29% off, and misses). The 20 prefactors of desorption were 1.5 decades off, mostly too high, which only just passes, but is no better than guessing one value for all. The 16 free-energy barriers to a first reaction on metals were 26% off, mostly too low, which misses (rev-vdW-DF2 was 26% off, mostly too low, and misses). The 14 free-energy barriers to a layer's decomposition on metals were 51% off, mostly too high, which misses, and is no better than guessing one value for all (rev-vdW-DF2 was 50% off, and misses). The worst was four times too high, in a perfect layer that left its fragments no free site, and 3 more layers gave no value. The 10 chances that a precursor reacts at a collision were 4.2 decades off, too high in 8, which misses, and is no better than guessing one value for all (rev-vdW-DF2 was 4.0 decades off, too high in 8, and misses). About half of those references are our estimates from the dose that saturates a face, whereas the calculation is for its best site. The 12 chances that H₂ or CH₄ reacts at a collision with a metal were 1.6 decades off, too high in 12, which passes (rev-vdW-DF2 was 1.0 decades off, too high in 10, and passes). The 43 full layers' densities were 27% off, which misses. On metals the outcome was right for 42 of 43 molecules that react on heating, and 18 of 27 that leave whole, which misses. Another 5 of its slowest cases hadn't ended. No rate was checked for a precursor of Mo, Ru or Hf, on a native oxide, or for any precursor on a layer. The SiO₂ slab isn't in its lowest form. The values here count from the slab as it was prepared, unless they say otherwise.", "definitions": "Energies are electronic ones, in eV, with no zero-point term. A binding energy, a top and a reaction energy count from the surface and the molecule apart, and are negative where they lie lower. A reaction's top is its highest saddle, or what stands in for one, and its products may lie higher still. Its barrier is that top above the whole molecule's bound state, as it's given. No barrier was searched between that state and the gas or a path's start, so the desorption barrier is taken as the binding's size. A reaction's values are those of the site where its path was followed, and its product may lie lower at another. A table of the fastest reaction's rates takes each method's own fastest at each temperature. A star marks what is bound to the surface, and ·H a molecule or ligand that has taken up a hydrogen.", "rates": {"about": "Rates are by transition-state theory, from each named method's energies on r²SCAN+rVV10's structures, with a value for each temperature. The spread is the range of the methods' logarithms. rev-vdW-DF2 and optB88-vdW are close kin, so their agreement shows little. Gases are ideal, with their translation, rigid rotation, symmetry number and spin. Calculated vibrations are r²SCAN+rVV10's harmonic ones, of the whole molecule and of the surface's light atoms that it engages. A small imaginary one counts as real, and any under 50 cm⁻¹ is raised to that. Estimated vibrations come from a rule of ours, which turns a gas's rigid motions into soft vibrations and is fitted to calculated ones, so their prefactors are only typical ones. On 919 calculated states, most of them outside that fit, it misses the free energy's thermal part by 12% on average (about 13-fold in a rate at 280 °C), and by far more with bulky ligands, so it's shifted to match a like calculated state where there is one. Where H₂ meets a precursor's fragment, the estimate for a top or an added product is instead the median of the like calculated ones, which misses those by 7% on average. Every site is taken to cover 0.2 nm², to match the calculated one, to ignore its neighbours and to trap each molecule that strikes it while it's empty. Desorption follows from that by detailed balance. “At once” marks a constant over kT/h, about 10¹³ s⁻¹, where this theory fails and no spread is given. A reaction's rate is how fast an unreacted site is converted for good, if that were its only reaction. A product can fall back until its by-product leaves, or until a further step uses it up, which is assumed to take a second. Only the time that a site spends unreacted is counted, so a rate can exceed that step's. An H atom that splits off an arriving molecule on a metal is assumed not to return. The rate includes the wait for a molecule, so it can't exceed the collisions, and methods that all reach that limit may still differ on the barrier. Tunnelling, other conformers and a weakly bound molecule's free gliding are left out, so the spread isn't the whole error. These are single steps on an ideal face, and not rates of growth.", "celsius": [150, 250, 350], "pressures_Pa": {"precursor": 10, "co-reactant": 100}}, "surfaces": {"W(110)": {"is": "bare W(110)", "work_function_eV": {"r²SCAN+rVV10": 4.99}}, "SiO₂": {"is": "amorphous SiO₂ with 4.1 OH per nm²", "note": "This is one patch of 1.5 nm² of one glass, whose sites differ from each other and from other patches'. It has strained small rings, and hollows about 5 Å deep.", "its_form_here": "These are the values of another form of the surface, 0.02 eV below the prepared one in r²SCAN+rVV10, to which it relaxed once a molecule was taken off.", "slab's_band_edges_from_the_vacuum_eV": {"r²SCAN+rVV10": {"highest_filled": -7.92, "lowest_empty": -1.73}, "HSE06-D3(BJ)": {"highest_filled": -8.86, "lowest_empty": -1.54}}}}, "precursor_on_the_clean_surfaces": {"W(110)": {"doubts": ["Some of these results are doubtful; see the notes after them."], "whole_molecule": {"shortest_distances_Å": {"its Ru to the face's W": 2.51, "its C to the face's W": 2.24, "its H to the face's W": 1.92}, "its_most_stretched_bond": "Ru–C, by 66%", "bader_charge_of_the_bound_molecule_e": -2.14, "binding_energy_eV": {"r²SCAN+rVV10": -5.63, "rev-vdW-DF2": -4.84, "optB88-vdW": -4.53, "spread": "1.10 eV (20%)"}, "vibrations": "calculated", "desorption": {"log10_prefactor_per_second_at_250_C": 21.0, "log10_rate_constant_per_second": {"r²SCAN+rVV10": [-48.1, -34.9, -26.0], "rev-vdW-DF2": [-38.8, -27.3, -19.6], "optB88-vdW": [-35.0, -24.3, -17.0], "spread": [13.1, 10.6, 9.0]}}}, "fastest_reaction_by_r²SCAN+rVV10_at_250_C": {"equation": "Ru(PhEt)(Et-chd) → C₁₆H₂₁Ru* + H*, by C–H scission", "doubts": ["Some of these results are doubtful; see the notes after them."], "sort": "scission of one of its C–H bonds", "lengths_at_its_top_Å": {"C–H, parting": 1.52}, "bader_charge_of_the_gas's_atoms_at_its_end_e": -2.68, "barrier_eV": {"r²SCAN+rVV10": 0.37, "rev-vdW-DF2": 0.33, "optB88-vdW": 0.23, "spread": "0.14 eV (38%)"}, "reaction_energy_eV": {"r²SCAN+rVV10": -6.16, "rev-vdW-DF2": -5.32, "optB88-vdW": -5.02, "spread": "1.14 eV (19%)"}, "vibrations": "calculated", "log10_prefactor_per_second_at_250_C": 13.9, "notes_on_the_results": {"doubts": ["On its path the molecule comes near its periodic image, so the values include that contact."]}}, "log10_rate_of_the_fastest_reaction_per_site_per_second": {"r²SCAN+rVV10": [4.2, 4.1, 4.1], "rev-vdW-DF2": [4.2, 4.1, 4.1], "optB88-vdW": [4.2, 4.1, 4.1], "spread": [0.0, 0.0, 0.0]}, "other_reactions": [{"equation": "Ru(PhEt)(Et-chd) → Ru(PhEt)* + Et-chd*", "doubts": ["Some of these results are doubtful; see the notes after them."], "r²SCAN+rVV10": {"reaction_energy_eV": -6.32}, "notes_on_the_results": {"doubts": ["Its top is a constrained structure, and no saddle.", "On its path the molecule comes near its periodic image, so the values include that contact."]}}], "notes_on_the_results": {"doubts": ["The bound molecule comes within 2.2 Å of its periodic image, so its energy includes that contact.", "The bound molecule has a bond far longer than in the gas (Ru–C, by 66%), so it's only loosely called whole. Its binding, and the barriers that count from it, are those of a molecule that has already opened or partly come apart."]}}}, "co_reactant_on_the_clean_surface": {"W(110)": {"doubts": ["Some of these results are doubtful; see the notes after them."], "whole_molecule": {"shortest_distances_Å": {"its H to the face's W": 1.87}, "its_most_stretched_bond": "H–H, by 21%", "bader_charge_of_the_bound_molecule_e": -0.18, "binding_energy_eV": {"r²SCAN+rVV10": -0.57, "rev-vdW-DF2": -0.42, "optB88-vdW": -0.35, "spread": "0.22 eV (39%)"}, "vibrations": "calculated", "desorption": {"log10_prefactor_per_second_at_250_C": 14.7, "log10_rate_constant_per_second": {"r²SCAN+rVV10": [8.5, 9.7, 10.5], "rev-vdW-DF2": [10.3, 11.1, 11.7], "optB88-vdW": [11.1, 11.8, 12.3], "spread": [2.6, 2.1, 1.8]}}}, "fastest_reaction_by_r²SCAN+rVV10_at_250_C": {"equation": "H₂ → H* + H*", "sort": "scission of its H–H bond", "lengths_at_its_top_Å": {"H–H, parting": 1.04}, "bader_charge_of_the_gas's_atoms_at_its_end_e": -0.98, "barrier_eV": {"r²SCAN+rVV10": 0.03, "rev-vdW-DF2": 0.04, "optB88-vdW": 0.05, "spread": "0.02 eV"}, "top_eV": {"r²SCAN+rVV10": -0.55, "rev-vdW-DF2": -0.38, "optB88-vdW": -0.3, "spread": "0.25 eV (45%)"}, "reaction_energy_eV": {"r²SCAN+rVV10": -1.77, "rev-vdW-DF2": -1.44, "optB88-vdW": -1.34, "spread": "0.43 eV (24%)"}, "vibrations": "calculated"}, "log10_rate_of_the_fastest_reaction_per_site_per_second": {"r²SCAN+rVV10": [6.3, 6.2, 6.2], "rev-vdW-DF2": [6.3, 6.2, 6.1], "optB88-vdW": [6.2, 6.2, 6.1], "spread": [0.1, 0.0, 0.1]}, "notes_on_the_results": {"doubts": ["The bound molecule has a bond far longer than in the gas (H–H, by 21%), so it's only loosely called whole."]}}}, "co_reactant_on_what_the_precursor_leaves_at_250_C": {"SiO₂": {"the_fragment": "It's the product of O–H* + Ru(PhEt)(Et-chd) → O–Ru(PhEt)(Et-chd·H)*. The fragment is taken as given. By r²SCAN+rVV10 at 250 °C and 10 Pa it forms at 10^3.9 s⁻¹ for each site, and falls back at 10^7.6 s⁻¹. That first reaction has doubts of its own. ·H₂ marks a ligand that has taken up two hydrogens. An atom that is called the face's may be the fragment's.", "cell": "1.45 nm², 140 atoms before the gas, 1×1 k-points and 540 eV", "whole_molecule": {"shortest_distances_Å": {"its H to the face's O": 2.64}, "bader_charge_of_the_bound_molecule_e": 0.0, "binding_energy_eV": {"r²SCAN+rVV10": -0.07, "rev-vdW-DF2": -0.08, "optB88-vdW": -0.11, "HSE06-D3(BJ)": -0.09, "ωB97M-V": -0.09, "spread": "0.04 eV"}, "vibrations": "calculated", "desorption": {"log10_rate_constant_per_second": {"r²SCAN+rVV10": ["at once", "at once", "at once"], "rev-vdW-DF2": ["at once", "at once", "at once"], "optB88-vdW": [12.9, 12.9, 13.0], "HSE06-D3(BJ)": ["at once", "at once", 13.1], "ωB97M-V": ["at once", "at once", 13.1]}}}, "fastest_reaction_by_r²SCAN+rVV10_at_250_C": {"equation": "Ru(PhEt)(Et-chd·H)* + H₂ → RuH(PhEt)(Et-chd·H)* + H*, with that H on an atom that held the fragment, and then RuC₁₆H₂₄ leaves to the gas", "doubts": ["Some of these results are doubtful; see the notes after them."], "sort": "scission of its H–H bond across the fragment's bond to the face", "lengths_at_its_top_Å": {"H–H, parting": 0.75, "H–O, forming": 2.53, "Ru–H, forming": 3.1}, "barrier_eV": {"r²SCAN+rVV10": 0.83, "rev-vdW-DF2": 0.83, "optB88-vdW": 0.8, "HSE06-D3(BJ)": 0.71, "ωB97M-V": 0.74, "spread": "0.12 eV (14%)"}, "reaction_energy_with_the_by_product_in_the_gas_eV": {"r²SCAN+rVV10": 1.11, "rev-vdW-DF2": 1.04, "optB88-vdW": 1.51, "HSE06-D3(BJ)": 1.09, "ωB97M-V": 1.23, "spread": "0.47 eV (42%)"}, "desorption_barrier_of_the_by_product_eV": {"r²SCAN+rVV10": 1.49, "rev-vdW-DF2": 1.35, "optB88-vdW": 1.76, "HSE06-D3(BJ)": 1.61, "ωB97M-V": 1.59, "spread": "0.41 eV (28%)"}, "vibrations": "calculated and estimated", "log10_prefactor_per_second_at_250_C": 12.2, "notes_on_the_results": {"doubts": ["Its saddle is very loose, or another motion's.", "Its by-product was taken away and the rest relaxed. A short scan of any bond that held it met nothing harder than the reaction itself, but no saddle was searched for, so the rate is an upper limit.", "A path with a saddle 0.68 eV lower was passed over, for its poorer product or its other stages."]}}, "log10_rate_of_the_fastest_reaction_per_site_per_second": {"r²SCAN+rVV10": [-4.1, -2.4, -1.2], "rev-vdW-DF2": [-4.1, -2.4, -1.2], "optB88-vdW": [-3.3, -1.9], "HSE06-D3(BJ)": [-1.9, -0.7, 0.1], "ωB97M-V": [-3.2, -1.7, -0.4]}, "other_reactions": [{"equation": "Ru(PhEt)(Et-chd·H)* + H₂ → RuH(PhEt)* + Et-chd·H₂", "r²SCAN+rVV10": {"reaction_energy_with_the_by_product_in_the_gas_eV": 0.34}, "notes_on_the_results": {"doubts": ["A path with a saddle 0.34 eV lower was passed over, for its poorer product or its other stages."]}}, {"equation": "Ru(PhEt)(Et-chd·H)* + H₂ → Ru(Et-chd·H)(H₂)* + PhEt", "doubts": ["Some of these results are doubtful; see the notes after them."], "r²SCAN+rVV10": {"reaction_energy_with_the_by_product_in_the_gas_eV": 1.36}, "notes_on_the_results": {"doubts": ["Its top is a constrained structure, and no saddle."]}}]}}, "comparison": {"about": "These are calculated steps on ideal slabs, and no forecast of whether or where a film grows, even where the methods agree. A rule that we built on such steps called 22 of 50 published cases of selective deposition rightly (44%), where always saying “no selectivity” gets 25. What follows comes from the same states as the rates above. The precursor's uptake is how often an empty site gains it for at least a second. Where the bound molecule stays that long, every collision is assumed to count, less any that a calculated saddle before that state turns back. Otherwise it's the collisions times the chance of its likeliest reaction that leaves its central atom there. It has a range where a product can fall back or carry that atom off, or where the whole molecule, if it ignored its neighbours, would fill most sites but leaves within a second, as the further step that uses that state up takes a second or no time. Where r²SCAN+rVV10 has a by-product leave within that second, its calculated exit is the further step, and gives no range.", "log10_of_the_precursor's_uptake_on_W(110)_over_that_on_SiO₂": {"r²SCAN+rVV10": ["0.0 to 4.4", "0.2 to 7.4", "0.9 to 8.5"], "rev-vdW-DF2": ["0.5 to 6.6", "1.4 to 9.2", "2.1 to 9.3"], "optB88-vdW": [0.9, "0.0 to 4.6", "0.0 to 5.8"], "spread": [5.7, 4.6, 3.5]}, "at_250_C": "By r²SCAN+rVV10, on W(110) the precursor binds by 5.6 eV and stays, and is assumed to be taken up at every collision, which is an upper limit, as any barrier on its way in is left out. On W(110) its bound state already has a bond far longer than in the gas, and so is partly reacted. On SiO₂ the precursor is taken up by reacting (O–H* + Ru(PhEt)(Et-chd) → O–Ru(PhEt)(Et-chd·H)*), at very roughly 10^-3 s⁻¹, or at very roughly 10^4 s⁻¹ if that product, which can fall back, is used up at once. On SiO₂ the top is approximate, so the rate is rough. On SiO₂ part of that reaction's way has no calculated top, so the rate may be too high. On SiO₂ that reaction may have an easier way than the one that is given, so the rate may be too low. Its calculated uptake is left undecided between the two by r²SCAN+rVV10 and optB88-vdW, but at least tenfold faster on W(110) by rev-vdW-DF2."}, "run_times": {"about": "Measured hours of all the calculations that this pair draws on, most of which other records share. A card is a GPU.", "programs": ["dft", "dft", "PET-MAD-S 1.6.0", "simple-dftd3 1.7"], "r²SCAN+rVV10": {"core_hours": 1181.27, "card_hours": 0.61}, "rev-vdW-DF2": {"core_hours": 37.92}, "optB88-vdW": {"core_hours": 39.98}, "HSE06-D3(BJ)": {"core_hours": 30.07, "card_hours": 0.14}, "ωB97M-V": {"core_hours": 180.86, "card_hours": 0.37}, "searches, and other runs": {"core_hours": 302.14, "card_hours": 0.26}}}